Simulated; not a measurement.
{"formula": "Li2MnNpO6", "space_group": "P1", "property": "magnetic ground state among collinear orders", "method": {"name": "r²SCAN+U (U = 1.7 eV on Mn and 1 eV on Np)", "program": "dft", "known_error": "On oxides and halides with a U in our tests, it told rightly whether a magnet has a net moment or is an antiferromagnet in 158 of 184, missed measured ordered moments by 0.3 μB on average, and gave an order to 10 of 11 that really have none."}, "notes": ["The moments are spins alone, and a site's is that within a sphere whose radius is about 0.4 of its atom's shortest bond.", "A label such as O1 counts that element's sites, in the structure's order.", "The values with spin–orbit coupling rest on a further run, with no atom moved and the spins started along c. All the others leave it out.", "In our tests on oxides, the gap in r²SCAN with a U missed measured ones by 0.5 eV on average, and was about as often too wide as too narrow.", "With spin–orbit coupling a gap in r²SCAN+U is usually too narrow, so it needn't be nearer the real one than the gap without."], "caution": "Some of these results are doubtful; see the notes after them.", "values": {"magnetic_order": "ferromagnetic", "kind_of_order_is_decided_in_this_method": true, "net_moment_μB_per_formula_unit": 4.0, "magnetisation_T": 0.43, "site_moments_μB": {"Mn": 3.29, "Np": 0.21, "O1": -0.04, "O2": -0.03, "O3": -0.04, "O4": -0.03}, "with_spin_orbit": {"sizes_of_spin_moments_μB": {"Mn": 3.29, "Np": 0.18}, "net_spin_moment_μB_per_formula_unit": 3.99}, "without_it_on_the_same_k_points": {"sizes_of_spin_moments_μB": {"Mn": 3.29, "Np": 0.21}, "net_spin_moment_μB_per_formula_unit": 4.0}, "list_of_orders": [{"order": "parallel spins", "energy_meV_per_magnetic_atom": 0}, {"order": "spins opposed in all of the Mn–Mn pairs at 5.12 Å, none at 5.16 Å, all at 5.47 Å and none at 5.72 Å", "energy_meV_per_magnetic_atom": 3.5}, {"order": "spins opposed in half of the Mn–Mn pairs at 5.12 Å, half at 5.16 Å, 1/4 at 5.47 Å and half at 5.72 Å", "energy_meV_per_magnetic_atom": 3.6}, {"order": "spins opposed in all of the Mn–Mn pairs at 5.12 Å, all at 5.16 Å, half at 5.47 Å and all at 5.72 Å", "energy_meV_per_magnetic_atom": 3.9}]}, "structure": {"cell": {"a": 5.122, "b": 5.16, "c": 5.461, "alpha": 61.96, "beta": 89.32, "gamma": 62.82}, "sites": [["Li", "1a", 0, 0, 0], ["Li", "1a", 0.4229, 0.0409, 0.479], ["Mn", "1a", 0.2423, 0.4514, 0.8489], ["Np", "1a", 0.7415, 0.4521, 0.351], ["O", "1a", 0.0323, 0.2879, 0.1205], ["O", "1a", 0.1235, 0.3019, 0.634], ["O", "1a", 0.361, 0.5626, 0.0995], ["O", "1a", 0.4828, 0.5877, 0.608], ["O", "1a", 0.6639, 0.9047, 0.1327], ["O", "1a", 0.8216, 0.9996, 0.5919]], "relaxed_in": "r²SCAN+U (U = 1.7 eV on Mn and 1 eV on Np)", "starting_structure": "a calculated one from the Alexandria database"}, "ground_state": {"method": "r²SCAN+U", "program": "dft", "energy_above_hull_meV_per_atom": 141}, "notes_on_the_results": {"notes": ["By their coarse meshes of k-points, the list's energies can be several meV off.", "The pairs that O bridges at over 140° are Mn–O–Np at 3.77 Å (142°).", "This is the lowest state found from nine collinear starts. The list's distances and energies, per Mn, are from rougher runs with fewer k-points, on the structure relaxed from parallel spins. With the full k-points, and relaxed only where that promised a gain, the best other state lies 3.5 meV per Mn higher. The list leaves out further states, from +7.9 up.", "The electrons with a U may settle in several states, and this is the lowest that a search found in this cell."]}}